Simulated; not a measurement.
{"series": "CFCOH*, on the clean faces of conductors", "what_changes": "the face", "about": "These values are gathered from the members' own records, and the series may have further members that aren't given here. A pair of members is compared in the methods that have both. The methods disagree on it if two put it in opposite orders, each by more than any stated margin, and it's otherwise too close to tell if one is within that margin. Signs are counted likewise. A percentage is null where the mean size is within the margin. Agreement between methods doesn't show that they're right.", "quantities": [{"quantity": "the energy of CFCOH(g) → CFCOH*, in eV", "methods_and_checks": ["Plane-wave PAW DFT. rev-vdW-DF2 made the structures and vibrations, from starts that learned potentials proposed, and r²SCAN+rVV10, optB88-vdW and RPBE are single points on those structures. optB88-vdW is close kin to rev-vdW-DF2, so their agreement shows little, and RPBE has no dispersion, so it binds large fragments too weakly. A star marks what is adsorbed. Each fragment is alone in its cell on a clean face, where a film that grows is crowded and rough. Energies are electronic, with no zero-point energy unless they say so. Against 9 binding energies of H, O and small molecules on Ru, Rh and Ir, derived from measurements, the mean absolute error was 0.33 eV (29% of the mean size) in rev-vdW-DF2, 0.49 (43%) in r²SCAN+rVV10, 0.33 (29%) in optB88-vdW and 0.29 (25%) in RPBE. In rev-vdW-DF2, all of them were too strong. RPBE's error is mostly that of NH₃ and two alkanes, which it binds too weakly or not at all. In rev-vdW-DF2, 7 differences between them of over 0.2 eV (0.61 on average) were 25% off, and 100% had the right sign. So rev-vdW-DF2 missed our pass mark (0.2 eV and 25%, with differences under 50% off and 85% right in sign). Trends between faces are barely tested. No measured case had a halogen, a precursor or a large ligand, or was on Mo or a compound."], "members": [{"member": "Cu(111)", "rev-vdW-DF2": -2.68, "r²SCAN+rVV10": -3.2, "optB88-vdW": -2.62, "RPBE": -1.83}, {"member": "Rh(211)", "rev-vdW-DF2": -4.71, "r²SCAN+rVV10": -5.23, "optB88-vdW": -4.58, "RPBE": -3.6}, {"member": "Ru(0001)", "rev-vdW-DF2": -4.44, "r²SCAN+rVV10": -4.8, "optB88-vdW": -4.35, "RPBE": -3.56}], "agreement": {"margin": 0.05, "all methods but RPBE": {"on_each_member's_sign": {"agree": 3, "disagree": 0}, "on_each_pair's_order": {"agree": 3, "disagree": 0}}, "all methods": {"on_each_member's_sign": {"agree": 3, "disagree": 0}, "on_each_pair's_order": {"agree": 2, "disagree": 0, "too_close_to_tell": 1}}, "r²SCAN+rVV10 against rev-vdW-DF2": {"on_each_member's_sign": {"agree": 3, "disagree": 0}, "on_each_pair's_order": {"agree": 3, "disagree": 0}, "mean_difference": -0.467, "mean_absolute_difference_as_percent_of_the_mean_size": 11.8, "mean_absolute_difference_in_changes_between_members_as_percent_of_their_mean_size": 7.9}, "optB88-vdW against rev-vdW-DF2": {"on_each_member's_sign": {"agree": 3, "disagree": 0}, "on_each_pair's_order": {"agree": 3, "disagree": 0}, "mean_difference": 0.0933, "mean_absolute_difference_as_percent_of_the_mean_size": 2.4, "mean_absolute_difference_in_changes_between_members_as_percent_of_their_mean_size": 3.4}, "RPBE against rev-vdW-DF2": {"on_each_member's_sign": {"agree": 3, "disagree": 0}, "on_each_pair's_order": {"agree": 2, "disagree": 0, "too_close_to_tell": 1}, "mean_difference": 0.947, "mean_absolute_difference_as_percent_of_the_mean_size": 24.0, "mean_absolute_difference_in_changes_between_members_as_percent_of_their_mean_size": 12.8}}}]}